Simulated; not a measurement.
{"formula": "Fe", "space_group": "Fm-3m", "property": "core-level shift in X-ray photoemission", "of": {"line": "Fe 2p", "reference": "LaFePO, in space group 129"}, "method": {"name": "r²SCAN without spin–orbit coupling, with a core electron lifted to the Fermi level on one atom in a supercell of 27 atoms, and the valence electrons relaxed (ΔSCF). Our own script subtracts the reference crystal's result", "program": "VASP 6.6.1", "known_error": "Our only tests on magnets were ten lines of Fe, Co, Ni, NiO, Co₃Sn₂S₂, CuBi₂O₄ and VN (to which r²SCAN gives moments), of which divalent Cu's lay 1.5 eV below the measured one, and the others from 0.7 below to 0.4 above, while in ionic oxides without moments most lines were about 1 eV too high."}, "notes": ["A positive shift is a higher binding energy than the reference's. The initial-state part is from the level's depth in the ground state, and the screening part is positive where the hole is screened less well than in the reference. Satellites, vibrations and surfaces are left out.", "The level's depth is from the crystal's own cell, and the screening part from two runs of the supercell with the same settings, with the hole and without. There the hole's atom is a species of its own, and the others may have softer PAW files.", "The reference was calculated at its structure as relaxed in r²SCAN.", "The remaining notes are on the crystal's structure and ground state.", "A real form can lie above another if it is made at high pressure or temperature. DFT can also misrank two forms, as r²SCAN puts rutile above anatase, and hcp Co above bcc.", "r²SCAN can give a metal moments that are too large, or that the real one lacks, and can choose the wrong order."], "caution": "Some of these results are doubtful; see the notes after them.", "values": {"binding_energy_from_the_fermi_level_eV": 707.26, "binding_energy_shift_eV": 0.46, "initial_state_part_eV": 0.37, "screening_part_eV": 0.09, "counted_from": "the Fermi level", "reference_counted_from": "the Fermi level"}, "structure": {"cell": {"a": 3.649}, "sites": [["Fe", "4a", 0, 0, 0]], "relaxed_in": "r²SCAN", "starting_structure": "a measured one from the Crystallography Open Database"}, "ground_state": {"method": "r²SCAN", "program": "our DFT code", "energy_above_hull_meV_per_atom": 102, "magnetic_order": "ferromagnetic"}, "notes_on_the_results": {"notes": ["The spins were started in the crystal's ferromagnetic order. The reference, LaFePO, is calculated with no moments allowed, so any shift includes what the moments themselves do. The calculated moment on Fe, if it is real, would split the line into a multiplet. That is left out, since the level is averaged over both spins, so a spectrum's tallest peak may lie elsewhere. The hole changes its atom's valence moment from 2.9 to 1.8 μB. A real line then has satellites, and this is the energy of its best screened part.", "The remaining notes are on the crystal's structure and ground state.", "Another structure of this formula, a measured one (COD 9006587) in space group Im-3m, lies 102 meV per atom below the crystal."]}, "run_times": {"this_property": ["VASP, r²SCAN ground state with its core levels, 2 runs: 35 s (1 atom, 26×26×26 k-mesh, spin-polarised) and 13 min (8 atoms, 648 k-points) on 16 vCPUs.", "VASP, r²SCAN ΔSCF core-level binding energy from a ground state and a core-hole run, 2 runs: 9.3 min (27 atoms, 4×4×4 k-mesh, spin-polarised) and 51 min (64 atoms, 3×3×3 k-mesh) on 16 vCPUs (Intel Xeon).", "Together these used 20 vCPU-hours.", "Its runs, timed or not, include those on its reference."]}}